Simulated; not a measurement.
{"material": "amorphous SiO₂/largely crystalline HfO₂ with an oxide layer of 50% Dy and 50% Sm", "family": "dipole layers between amorphous silica and largely crystalline hafnia", "design": {"dopant": "Dy", "codopant": "Sm", "share": 50}, "added_cations_1e14_per_cm2": {"Dy": 3.63, "Sm": 3.63}, "method": "Learned potentials made this structure. NEP89 quenched the two films, and PET-MAD relaxed them, and then, with every mass set to 25 u, melted the middle of the stack at 5000 K, held it at 3200 K for 4.5 ps, cooled it to 1400 K in 9 ps and then to 100 K, and relaxed it. r²SCAN in our DFT code at 500 eV (PAW, Γ point, dipole correction) then relaxed it for up to 12 steps, towards 0.12 eV/Å. Atoms tagged 0 stayed where the potentials put them, and those tagged 2 moved as one body. The undoped stacks' and crystalline oxides' values were calculated beforehand in our DFT code, with the same PAW files. A threshold shift is the vacuum step of a blank, which is the same stack with a layer of HfO₂, less this stack's. The learned potential is poor for open 4f shells, so it melted Y in place of Dy, and only the DFT relaxation tells the two apart. There Dy is trivalent, with its 4f electrons held in the core, so their levels are left out of the gap. The learned potential is poor for open 4f shells, so it melted Y in place of Sm, and only the DFT relaxation tells the two apart. There Sm is trivalent, with its 4f electrons held in the core, so their levels are left out of the gap.", "check_against_measurements": "This method missed its check: for six elements, differences between mean shifts were 0.32 V off, where 0.25 was allowed and predicting no change gives 0.44. That supports a large change's direction, and not its size. The other quantities are unchecked. Measured with Dy alone, in other stacks: about −0.25 V from a 1 nm cap, of which an unknown share reached the interface (Van Elshocht et al., Journal of Vacuum Science and Technology B 27, 209, 2009). No measured shift was compared for Sm.", "limits": "There is no silicon channel, gate metal or fixed charge, and the layer was put at the interface by hand. The potentials have no explicit long-range electrostatics. PET-MAD's energies favour large dipoles more than r²SCAN's do, so it probably exaggerates differences between layers. The slab's free faces can set its gap. The melt's height is fixed by an assumed volume for each oxide, which the added thickness mostly repeats.", "note": "This is one small glass. Its step scatters from glass to glass by 0.6 to 1.2 V, depending on the layer, so only the mean of many is a prediction. A state's shares are as our DFT code divides it among the atoms, and another division would give other shares.", "caution": "Some of these results are doubtful; see the notes after them.", "zero_of_the_shifts": "The blank only adds HfO₂ to HfO₂, which should shift nothing, yet its vacuum step lies 0.26 ± 0.05 V from that of the stack with no layer, for an unknown cause. So the zero of these shifts is unsure by about that much, and those from the blank were mostly more negative than the measured ones.", "threshold_shift_of_all_cells_V": {"mean": -0.524, "standard_error": 0.077, "cells": 128, "mean_from_the_stack_with_no_layer": -0.259}, "r2SCAN": {"vacuum_step_hafnia_less_silica_eV": -0.047, "slab_gap_eV": 2.991, "highest_filled_state_shares": {"O": 0.95, "Si": 0.0, "Hf": 0.02, "Dy": 0.01, "Sm": 0.02}, "lowest_empty_state_shares": {"O": 0.59, "Si": 0.4, "Hf": 0.0, "Dy": 0.01, "Sm": 0.0}, "threshold_shift_V": -1.814, "largest_force_left_eV_per_angstrom": 0.272, "dopants": {"Dy": {"effective_coordination_number": 5.41, "oxygen_bond_angstrom": 2.278, "share_of_its_oxygens_on_Si": 0.53, "share_of_its_oxygens_on_Hf": 0.47}, "Sm": {"effective_coordination_number": 5.3, "oxygen_bond_angstrom": 2.314, "share_of_its_oxygens_on_Si": 0.41, "share_of_its_oxygens_on_Hf": 0.55}}, "Si_O_Si_bridges": 41, "oxygens_on_one_Si": 13, "O_O_bonds": 0}, "structure_from_the_learned_potentials": {"cell_angstrom": [10.5, 10.5, 29.0], "elements": "O O O O Si O Si O O O O O Si O O Si Si Si O Si Si O O O Si O Si O O Si O O O Si O O O O O Si Si O O Si O O O O O Si Si O O O O O O Si Si O Si O O O Si Si O O Si O O Si O Hf Hf O O O O O O O O O O O O Hf O O Hf Hf O O O Hf Hf O O Hf O Hf Hf O Hf Hf Hf Hf O O Hf O Hf O O O O O O O O O O Hf O O O O Hf Hf Hf Hf O O O O Hf O Hf O O Hf O O O Dy Sm O Sm Dy O Dy O O O O Dy O O O Sm O Sm O", "tags": "01001111001000010100011011110001001000001110110010001011111100011010110121211222221112211222122211121112112111222212111121112122211212222221211111111111111111111111", "positions_angstrom": [[7.958, 3.794, 7.512], [5.954, 8.375, 9.94], [5.118, 6.359, 5.212], [9.864, 5.05, 5.961], [2.935, 9.629, 9.442], [0.854, 2.786, 9.68], [3.135, 4.55, 10.943], [4.72, 2.4, 18.242], [9.252, 0.925, 7.663], [0.346, 1.408, 5.53], [4.703, 4.707, 11.184], [6.62, 9.999, 7.526], [1.799, 3.466, 8.474], [5.679, 4.941, 7.3], [5.818, 0.955, 5.352], [7.72, 7.644, 15.399], [1.825, 1.175, 6.208], [5.02, 8.523, 14.155], [1.164, 7.209, 6.418], [4.845, 2.131, 5.903], [5.746, 4.946, 5.668], [6.52, 3.831, 9.535], [5.579, 2.116, 11.134], [1.703, 10.051, 6.213], [0.908, 1.31, 10.45], [5.068, 7.904, 12.614], [9.628, 9.868, 16.396], [7.037, 4.102, 12.079], [5.318, 7.782, 7.541], [0.31, 5.913, 6.992], [3.46, 8.271, 5.867], [1.211, 1.346, 12.008], [8.858, 8.914, 8.692], [5.643, 9.071, 8.474], [3.388, 8.729, 10.734], [2.117, 8.838, 8.292], [7.311, 4.863, 5.203], [4.976, 3.59, 5.151], [1.847, 2.175, 7.496], [2.095, 8.552, 6.693], [9.225, 7.447, 9.244], [7.509, 0.915, 12.59], [7.487, 0.493, 9.894], [9.296, 1.217, 6.033], [7.072, 7.092, 16.769], [3.036, 3.996, 9.41], [4.357, 10.012, 8.792], [9.771, 6.56, 8.018], [9.026, 6.898, 10.649], [6.4, 3.652, 7.984], [5.002, 7.804, 5.941], [8.697, 2.614, 5.457], [6.639, 8.598, 14.592], [8.28, 0.032, 5.484], [10.087, 0.423, 10.048], [0.206, 4.97, 13.205], [2.197, 5.812, 11.426], [8.864, 0.093, 9.052], [6.614, 0.819, 11.292], [5.392, 10.253, 11.568], [6.719, 10.214, 5.888], [3.318, 1.574, 5.63], [5.481, 2.404, 7.413], [2.603, 3.698, 12.315], [1.778, 5.088, 12.883], [8.514, 4.124, 6.015], [2.189, 0.483, 9.81], [6.064, 8.851, 5.264], [5.961, 3.697, 11.025], [4.053, 9.847, 14.202], [1.253, 4.799, 7.725], [4.962, 8.735, 11.224], [6.319, 2.452, 22.025], [8.694, 9.531, 19.698], [7.784, 2.45, 23.418], [2.2, 5.868, 18.144], [10.171, 4.167, 20.112], [1.066, 5.952, 22.028], [1.066, 9.457, 22.025], [1.068, 2.456, 22.035], [9.042, 9.466, 21.827], [3.83, 7.706, 23.784], [7.189, 9.553, 18.221], [7.728, 4.442, 19.464], [9.834, 9.382, 17.979], [6.636, 4.198, 23.847], [3.793, 9.467, 21.828], [1.171, 0.808, 18.343], [1.911, 9.376, 18.366], [3.828, 4.204, 23.795], [5.206, 7.701, 22.318], [7.788, 5.949, 23.417], [4.564, 4.098, 16.289], [1.391, 7.705, 23.837], [9.044, 2.453, 21.836], [5.2, 0.703, 22.317], [4.036, 2.153, 16.061], [1.471, 7.581, 16.403], [2.943, 0.74, 17.077], [10.45, 0.705, 22.32], [4.934, 0.584, 20.115], [6.054, 7.851, 18.379], [3.492, 9.455, 19.756], [6.641, 7.7, 23.843], [3.59, 5.927, 19.765], [6.138, 0.793, 18.377], [7.788, 9.454, 23.414], [3.465, 2.544, 19.784], [10.197, 0.671, 20.018], [2.409, 0.764, 19.961], [2.538, 5.952, 23.414], [6.315, 9.452, 22.028], [2.537, 2.454, 23.422], [9.076, 4.204, 23.791], [2.082, 2.658, 18.217], [1.384, 0.702, 23.846], [0.673, 4.345, 16.331], [2.361, 4.279, 20.034], [2.414, 7.613, 19.986], [10.059, 6.064, 18.114], [9.075, 0.702, 23.792], [10.186, 7.787, 20.155], [4.919, 4.231, 20.142], [8.878, 5.993, 19.77], [6.633, 0.703, 23.843], [0.626, 0.02, 16.169], [3.826, 0.705, 23.791], [1.388, 4.206, 23.849], [10.453, 7.705, 22.315], [8.774, 2.447, 19.556], [0.986, 7.601, 18.513], [10.452, 4.202, 22.323], [7.668, 0.767, 19.974], [9.043, 5.955, 21.831], [9.08, 7.706, 23.784], [3.796, 5.95, 21.831], [2.537, 9.457, 23.412], [3.793, 2.457, 21.836], [5.2, 4.199, 22.322], [8.672, 3.082, 14.644], [6.317, 5.948, 22.032], [0.89, 4.243, 18.432], [4.95, 7.751, 20.201], [10.139, 2.377, 17.976], [5.714, 0.933, 16.391], [0.014, 2.309, 15.574], [3.41, 5.862, 16.16], [7.642, 7.57, 19.683], [5.994, 4.154, 18.108], [2.902, 9.356, 16.189], [4.34, 7.621, 15.33], [8.57, 4.692, 13.247], [4.924, 2.123, 14.228], [7.362, 2.373, 18.085], [4.554, 9.19, 18.015], [2.281, 5.778, 14.247], [0.151, 6.186, 15.383], [2.257, 2.113, 14.869], [8.711, 0.593, 15.931], [8.406, 6.379, 14.618], [7.055, 1.464, 14.639], [4.847, 6.144, 18.121], [3.187, 1.481, 13.057], [9.155, 8.482, 15.636]]}, "structure_after_r2SCAN": {"cell_angstrom": [10.5, 10.5, 29.0], "elements": "O O O O Si O Si O O O O O Si O O Si Si Si O Si Si O O O Si O Si O O Si O O O Si O O O O O Si Si O O Si O O O O O Si Si O O O O O O Si Si O Si O O O Si Si O O Si O O Si O Hf Hf O O O O O O O O O O O O Hf O O Hf Hf O O O Hf Hf O O Hf O Hf Hf O Hf Hf Hf Hf O O Hf O Hf O O O O O O O O O O Hf O O O O Hf Hf Hf Hf O O O O Hf O Hf O O Hf O O O Dy Sm O Sm Dy O Dy O O O O Dy O O O Sm O Sm O", "tags": "01001111001000010100011011110001001000001110110010001011111100011010110121211222221112211222122211121112112111222212111121112122211212222221211111111111111111111111", "positions_angstrom": [[7.958, 3.794, 7.512], [6.008, 8.374, 9.901], [5.118, 6.359, 5.212], [9.864, 5.05, 5.961], [2.93, 9.647, 9.448], [0.858, 2.828, 9.665], [3.336, 4.733, 10.649], [5.22, 2.951, 17.746], [9.252, 0.925, 7.663], [0.346, 1.408, 5.53], [4.893, 4.832, 10.987], [6.62, 9.999, 7.526], [1.799, 3.466, 8.474], [5.679, 4.941, 7.3], [5.818, 0.955, 5.352], [8.105, 8.153, 14.968], [1.825, 1.175, 6.208], [5.352, 8.907, 13.94], [1.164, 7.209, 6.418], [4.845, 2.131, 5.903], [5.746, 4.946, 5.668], [6.684, 3.837, 9.523], [5.605, 2.197, 11.021], [1.703, 10.051, 6.213], [0.898, 1.364, 10.473], [5.271, 8.024, 12.527], [10.049, 10.42, 15.888], [7.157, 4.062, 12.146], [5.318, 7.782, 7.541], [0.31, 5.913, 6.992], [3.46, 8.271, 5.867], [1.199, 1.521, 12.008], [8.858, 8.914, 8.692], [5.643, 9.071, 8.474], [3.427, 8.776, 10.739], [2.117, 8.838, 8.292], [7.311, 4.863, 5.203], [4.976, 3.59, 5.151], [1.847, 2.175, 7.496], [2.095, 8.552, 6.693], [9.153, 7.428, 9.209], [7.667, 1.001, 12.329], [7.482, 0.546, 9.743], [9.296, 1.217, 6.033], [7.527, 7.534, 16.34], [3.163, 3.948, 9.234], [4.357, 10.012, 8.792], [9.771, 6.56, 8.018], [8.868, 6.781, 10.574], [6.4, 3.652, 7.984], [5.002, 7.804, 5.941], [8.697, 2.614, 5.457], [6.97, 9.068, 14.215], [8.28, 0.032, 5.484], [10.106, 0.434, 10.042], [0.429, 5.669, 12.664], [2.506, 6.124, 10.873], [8.888, 0.115, 9.04], [6.657, 0.899, 11.144], [5.429, 10.352, 11.377], [6.719, 10.214, 5.888], [3.318, 1.574, 5.63], [5.481, 2.404, 7.413], [2.648, 4.077, 12.015], [1.996, 5.622, 12.406], [8.514, 4.124, 6.015], [2.187, 0.5, 9.849], [6.064, 8.851, 5.264], [6.104, 3.755, 11.02], [4.355, 10.201, 13.845], [1.253, 4.799, 7.725], [5.021, 8.808, 11.156], [6.788, 2.99, 21.52], [9.104, 10.046, 19.196], [8.252, 2.987, 22.912], [2.595, 6.414, 17.714], [10.651, 4.702, 19.625], [1.534, 6.49, 21.523], [1.535, 9.994, 21.52], [1.537, 2.993, 21.53], [9.51, 10.003, 21.322], [4.299, 8.244, 23.279], [7.583, 10.068, 17.734], [8.205, 4.903, 19.089], [10.201, 9.937, 17.47], [7.105, 4.735, 23.342], [4.262, 10.004, 21.323], [1.638, 1.383, 17.845], [2.268, 9.911, 17.935], [4.297, 4.742, 23.289], [5.675, 8.238, 21.813], [8.257, 6.487, 22.911], [5.082, 4.558, 15.71], [1.86, 8.243, 23.332], [9.513, 2.991, 21.33], [5.669, 1.24, 21.812], [4.447, 2.632, 15.648], [1.756, 8.092, 15.944], [3.413, 1.203, 16.684], [10.919, 1.243, 21.814], [5.386, 1.128, 19.612], [6.433, 8.379, 17.886], [3.906, 10.005, 19.27], [7.11, 8.238, 23.338], [4.018, 6.466, 19.286], [6.611, 1.35, 17.886], [8.257, 9.992, 22.909], [3.954, 3.094, 19.282], [10.643, 1.215, 19.504], [2.852, 1.344, 19.464], [3.007, 6.49, 22.909], [6.784, 9.989, 21.523], [3.006, 2.991, 22.917], [9.545, 4.742, 23.286], [2.622, 3.238, 17.638], [1.853, 1.24, 23.341], [1.262, 4.911, 15.818], [2.808, 4.788, 19.545], [2.848, 8.156, 19.507], [10.459, 6.548, 17.592], [9.544, 1.239, 23.287], [10.6, 8.303, 19.651], [5.372, 4.774, 19.643], [9.302, 6.51, 19.276], [7.102, 1.24, 23.338], [1.076, 0.512, 15.692], [4.295, 1.243, 23.285], [1.856, 4.744, 23.344], [10.922, 8.243, 21.81], [9.251, 2.963, 19.073], [1.387, 8.114, 18.045], [10.921, 4.74, 21.818], [8.115, 1.298, 19.478], [9.512, 6.493, 21.326], [9.549, 8.244, 23.279], [4.264, 6.488, 21.326], [3.006, 9.995, 22.907], [4.262, 2.995, 21.331], [5.669, 4.736, 21.817], [9.255, 3.821, 14.063], [6.786, 6.486, 21.527], [1.349, 4.758, 17.956], [5.396, 8.289, 19.704], [10.642, 2.95, 17.473], [6.166, 1.476, 15.904], [0.471, 2.861, 15.059], [3.674, 6.206, 15.669], [8.059, 8.072, 19.164], [6.524, 4.756, 17.563], [3.226, 9.808, 15.811], [4.725, 8.099, 15.181], [8.808, 5.38, 12.587], [5.209, 2.536, 13.76], [7.897, 2.881, 17.548], [4.938, 9.712, 17.544], [2.565, 6.402, 13.674], [0.439, 6.688, 14.94], [2.649, 2.582, 14.519], [9.197, 1.189, 15.4], [8.726, 6.918, 14.103], [7.49, 2.245, 14.162], [5.222, 6.675, 17.633], [3.486, 1.695, 12.699], [9.513, 9.028, 15.153]]}, "notes_on_the_results": {"known_limit": "Where our DFT code holds a lanthanide's 4f shell in the core, it uses pslibrary's PAW files with an added f projector. That projector was set by agreement with VASP, so a repeat in VASP isn't wholly independent. "}, "run_times": ["melt and quench of 2 cells with the learned potential PET-MAD, 64 runs (164 atoms): 3,714 to 6,602 s each on 4 vCPUs (AMD EPYC).", "r²SCAN relaxation in our DFT code, 128 runs (164 atoms): 125 to 1,239 s each on 16 vCPUs (AMD EPYC, Intel Xeon).", "HSE06 single point in our DFT code, 4 runs (164 atoms): 522 to 854 s each on 16 vCPUs (AMD EPYC, Intel Xeon)."]}